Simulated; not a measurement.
{"formula": "Ba6Te3SeS2", "space_group": "C2/m", "property": "electric field gradients and quadrupole couplings", "method": {"name": "r²SCAN+rVV10", "program": "dft", "known_error": "In our tests on 74 crystals, 83 quadrupole couplings of various elements lay typically 10% from the measured ones, and within 25% four times in five, though small ones can be far off."}, "notes": ["The gradients are for atoms at rest. Vzz is the tensor's principal value of largest size. A coupling is the size of eQVzz/h, for the isotope's tabulated quadrupole moment Q (Stone, IAEA, INDC(NDS)-0833, 2021). A site's number counts its element's sites in the structure's order.", "Spin–orbit coupling is left out, which can move the gradients at and beside Te. In our tests it moved some heavy elements' by next to nothing, and Bi's in Bi₂Se₃ by over half.", "The remaining notes are on the crystal's structure and ground state.", "The gap in r²SCAN+rVV10 is typically 20 to 30% too narrow, by our tests.", "With spin–orbit coupling a gap in r²SCAN+rVV10 is usually too narrow, so it needn't be nearer the real one than the gap without."], "caution": "Some of these results are doubtful; see the notes after them.", "structure": {"cell": {"a": 8.233, "b": 14.259, "c": 8.277, "beta": 109.37}, "sites": [["Ba", "4i", 0.2376, 0, 0.729], ["Ba", "8j", 0.246, 0.3306, 0.73], ["Te", "2a", 0, 0, 0], ["Te", "4g", 0, 0.3351, 0], ["Se", "2d", 0, 0.5, 0.5], ["S", "4h", 0, 0.167, 0.5]], "relaxed_in": "r²SCAN+rVV10", "starting_structure": "a calculated one from the Alexandria database"}, "values": {"sites": {"Ba1": {"Vzz_1e21_V_per_m2": 0.68, "asymmetry": 0.93, "isotope": "137Ba", "quadrupole_coupling_size_MHz": 3.91, "highest_NQR_line_MHz": 2.22}, "Ba2": {"Vzz_1e21_V_per_m2": 0.67, "asymmetry": 0.84, "isotope": "137Ba", "quadrupole_coupling_size_MHz": 3.8, "highest_NQR_line_MHz": 2.11}, "Te1": {"Vzz_1e21_V_per_m2": 3.43, "asymmetry": 0.65}, "Te2": {"Vzz_1e21_V_per_m2": 3.33, "asymmetry": 0.33}, "Se": {"Vzz_1e21_V_per_m2": -1.89, "asymmetry": 0.04}, "S": {"Vzz_1e21_V_per_m2": -0.65, "asymmetry": 0.04, "Vzz_axis": "at 56° to its shortest bond (to Ba)", "isotope": "33S", "quadrupole_coupling_size_MHz": 1.09, "highest_NQR_line_MHz": 0.547}}}, "ground_state": {"method": "r²SCAN+rVV10", "program": "dft", "energy_above_hull_meV_per_atom": 26, "magnetic_order": "none"}, "notes_on_the_results": {"notes": ["By Löwdin's projections, S's p orbital along the axis of Vzz holds 1.63 electrons, and the two across it 1.62 each on average. These counts move charge from anions to cations, so they compare only between sites with like neighbours, and to about 0.03 electron. In our tests an imbalance of under 0.2 electron followed the gradient poorly.", "Where the asymmetry is near 1, Vzz's sign and axis say little."]}, "run_times": {"this_property": ["r²SCAN+rVV10 single point with electric field gradients (12 atoms, 100 k-points): 16 s on 16 vCPUs (AMD EPYC).", "r²SCAN+rVV10 single point (12 atoms, 100 k-points): 18 s on 16 vCPUs (AMD EPYC).", "Together these used 9.1 vCPU-minutes."]}}